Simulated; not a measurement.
{"formula": "Tl3Sr2PaO6", "space_group": "C2/m", "property": "relaxed structure and formation energy", "method": {"name": "r²SCAN", "program": "dft", "known_error": "On compounds of Pa to Cm in our tests, with or without rVV10, it missed over 50 measured formation enthalpies by 0.07 to 0.08 eV per atom and 147 volumes by 2.2% on average. Its competing phases and elements may have used any of our builds. Put on one zero, their energies agreed within 0.13 meV per atom in nine of ten, but about one magnetic run in fifty ended in another state."}, "notes": ["A learned potential took the relaxation's first steps, and DFT finished it. No distortion of lower symmetry was looked for, except any that an order of spins or orbitals brings, so the crystal may be unstable against one.", "The values with spin–orbit coupling rest on a further run, with no atom moved. All the others leave it out. With Pa to Cm we haven't tested the coupling's effect on the formation energy against measurement, and it can differ much between functionals and between programs.", "The hull is built from a list of measured and predicted phases of these elements, in the same method. Most of those were relaxed by a learned potential and then loosely by DFT, which in a few left the potential's cell as it was.", "In our tests the cohesive energies of Th to Cm missed by up to 1 eV per atom.", "Without spin–orbit coupling, which lowers free atoms of Tl, Pb, Bi and Po, the cohesive energy is too high.", "A label such as Tl1 counts that element's sites, in the structure's order.", "Our list of phases has no other structure of this formula, so none was compared.", "Few compounds of Pa have been made, so a missing competing phase is likelier than usual.", "Protactinium has no stable isotope, so this crystal is radioactive.", "Where empty 5f levels set the gap, that in r²SCAN can be far narrower than a hybrid functional's, and we haven't tested it against measurement.", "With spin–orbit coupling a gap in r²SCAN is usually too narrow, so it needn't be nearer the real one than the gap without."], "structure": {"cell": {"a": 6.384, "b": 11.02, "c": 6.692, "beta": 107.97}, "sites": [["Tl", "2a", 0, 0, 0], ["Tl", "4g", 0, 0.3371, 0], ["Sr", "4h", 0, 0.1671, 0.5], ["Pa", "2d", 0, 0.5, 0.5], ["O", "4i", 0.2724, 0, 0.6986], ["O", "8j", 0.206, 0.3554, 0.676]], "relaxed_in": "r²SCAN", "before_relaxation": {"source": "a calculated one from the Alexandria database", "space_group": "C2/m", "cell": {"a": 6.433, "b": 11.114, "c": 6.783, "beta": 107.9}, "sites": [["Tl", "2a", 0, 0, 0], ["Tl", "4g", 0, 0.338, 0], ["Sr", "4h", 0, 0.1673, 0.5], ["Pa", "2d", 0, 0.5, 0.5], ["O", "4i", 0.272, 0, 0.6949], ["O", "8j", 0.2053, 0.3556, 0.6754]]}}, "values": {"formation_energy_eV_per_atom": -2.405, "energy_above_hull_meV_per_atom": 58, "cohesive_energy_eV_per_atom": 5.18, "band_gap_eV": 2.34, "gap_is_direct": false, "least_direct_gap_eV": 2.42, "density_g_per_cm3": 8.27, "volume_Å3_per_atom": 18.66, "magnetic_order": "none", "formation_energy_with_spin_orbit_eV_per_atom": -2.377, "band_gap_with_spin_orbit_eV": 2.12, "least_direct_gap_with_spin_orbit_eV": 2.21, "dimensions_of_bonding": 3, "is_polar": false, "nearest_neighbours_Å": {"Pa–O": 2.17, "Sr–O": 2.52, "Tl–O": 2.76}, "neighbours": {"Tl1": "6 O (4 at 2.87 and 2 at 3.04 Å) and 6 Tl (4 at 3.66 and 2 at 3.72 Å)", "Tl2": "6 O (2 at 2.76, 2 at 2.87 and 2 at 3.20 Å) and 6 Tl at 3.59 to 3.73 Å", "Sr": "6 O (2 at 2.52, 2 at 2.54 and 2 at 2.60 Å) [SrO₆ octahedron, angles 71 to 103°]", "Pa": "6 O (4 at 2.17 and 2 at 2.25 Å) [PaO₆ octahedron, angles 85 to 95°]", "O1": "1 Pa at 2.25 Å, 2 Sr at 2.60 Å and 3 Tl (2 at 2.76 and 1 at 3.04 Å)", "O2": "1 Pa at 2.17 Å, 2 Sr at 2.52 and 2.54 Å and 3 Tl (2 at 2.87 and 1 at 3.20 Å)"}, "shortest_distances_of_other_pairs_Å": {"Sr–Pa": 3.67, "Sr–Sr": 3.68, "Tl–Pa": 3.8, "Tl–Sr": 3.82}, "lowest_mixture_of_other_formulas": [{"formula": "Tl2SrO2", "space_group": "R-3m", "share_of_atoms": 0.625, "formation_energy_eV_per_atom": -1.621, "structure_is_from": "Alexandria"}, {"formula": "SrPa2O6", "space_group": "C2/m", "share_of_atoms": 0.375, "formation_energy_eV_per_atom": -3.865, "structure_is_from": "our own calculations"}], "energy_above_that_mixture_meV_per_atom": 58}, "notes_on_the_results": {"notes": ["Through its 6 O, each Tl shares edges with 6 Tl, 4 Sr and 2 Pa, and corners with 4 Sr and 2 Pa. Through its 6 O, Sr shares edges with 6 Tl, 3 Sr and 3 Pa, and corners with 6 Tl. Through its 6 O, Pa shares edges with 6 Tl and 6 Sr, and corners with 6 Tl.", "The formation energy is relative to hcp Tl, fcc Sr (ferromagnetic in r²SCAN, unlike the real metal; the moments lower that metal by about 8 meV per Sr atom), tetragonal Pa and O₂ molecules.", "No moments survive from a start with parallel spins.", "The band gap is indirect, from Γ to the zone-boundary point k = (0, 1, 0.5). The least direct gap lies at the zone-boundary point k = (0.5, 0.5, 0). Here k is in the reciprocal axes of the conventional cell."]}, "run_times": {"relaxation_and_ground_state": ["The learned potential PET-MAD, first guess at the structure, which DFT may not use (12 atoms): 12 s on 4 vCPUs (Intel Xeon).", "r²SCAN single point, 3 runs (12 atoms): from 17 s (3×3×3 k-mesh) to 62 s (192 k-points) on 4 vCPUs (Intel Xeon), summing to 98 s.", "r²SCAN relaxation (12 atoms, 45 k-points, 6 steps): 25 s on 4 vCPUs (Intel Xeon).", "r²SCAN single point with band energies (12 atoms, 36 k-points, bands at 97 k-points): 10 s on 16 vCPUs (Intel Xeon).", "r²SCAN single point with band energies (12 atoms, 36 k-points, bands at 35 k-points): 34 s on 4 vCPUs (Intel Xeon).", "r²SCAN+SOC single point with band energies, 2 runs (12 atoms, 3×3×3 k-mesh): 14 s (bands at 10 k-points) and 17 s (with a search for the band edges over many further k-points) on 16 vCPUs (Intel Xeon).", "Together these used 22 vCPU-minutes."]}}